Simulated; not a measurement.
{"case": "Zn in place of Ga at the interface of InAs on GaSb(001)", "method": "The results below are calculated by density functional theory, and not measured. Each follows the name of its functional. The learned potential PET-MAD relaxed 54 starting structures. From its lowest and displacements of the best, r²SCAN in our DFT code (PAW, 500 eV, Gaussian smearing of 0.1 eV) relaxed 12 to 0.02 eV/Å on a shifted 3×3 k-mesh, and gave the listed sites' values on 7×7. The cell keeps the clean superlattice's size. HSE06, also in our DFT code, ran on the whole cell at r²SCAN's structures. Its value is its difference from r²SCAN on 2×2, added to r²SCAN's. Taking that on 2×2 with another shift instead moves the energies and shifts that are given by up to 0.02 eV. For 1 of HSE06's sites our DFT code warned that a state with a gap or unpaired electrons might lie lower, which wasn't pursued. Band edges are the bulk crystal's in the same functional, placed in the cell by the potential at its atoms. A site has spin only where a moment is given. Nothing has spin–orbit coupling.", "check_against_measurements": "Eight partition energies, of B, P and As between Si or Ge and SiGe and of Be and Zn at junctions on GaAs and InP, were compared with values worked out from measured concentrations, after scaling to the measured alloy where that differed. r²SCAN had the preferred side right in all eight and missed them by 0.05 eV (root mean square), and HSE06 by 0.07 eV, against 0.12 eV for guessing no preference. Arsenic was tested only against Ge, and the values on Si are means over two ordered alloys, of which that with 25% Ge gave P no preference. No measurement tested the segregation energies to the interface itself, the shifts, the offsets, any interstitial, any other dopant or host, or any other sort of junction.", "numerical_checks": "In 13 cases at such junctions, r²SCAN single points in VASP came within 0.02 eV of our DFT code's for one segregation energy each and any shift, and a finer k-mesh moved those by up to 0.02 eV. A longer search found no lower site for that energy. In eight more, with Li, Na, Cu, Br, Tl, Pb, Sc and Cd, r²SCAN in VASP came within 0.03 eV.", "limits": "This is one ordered interface at 0 K, with one dopant atom in each cell. It has no steps, dislocations, vacancies, clusters or second phases, which can dominate a real sample, and nothing tests whether so much of the dopant would dissolve.", "interface": "Calculated figures here are r²SCAN's, unless another method is named. The cell is a coherent (001) superlattice of 32 Å of GaSb and 29 Å of InAs, in the zinc-blende structure, at r²SCAN's lattice constant of GaSb (a = 6.132 Å). The InAs is stretched by 0.4% in the plane. Both interfaces have In–Sb bonds. In r²SCAN the clean cell has no gap on a k-mesh through Γ, so a small shift of the bands can move charge between the layers. The atoms and the period were relaxed in r²SCAN from the ideal lattice's sites. No intermixed or stepped interface was tried, and there are no dislocations.", "definitions": "The segregation energy is that of the cell with Zn on the lowest site found at the interface, less that with it on the lowest found in one side's interior, both in place of Ga. It is negative where the dopant prefers the interface, which reaches from about 5.7 Å under the boundary to 3.2 Å over it. The boundary is the height at which GaSb, below, meets InAs. The energies in sites count from that lowest site at the interface. Every cell is neutral and has one dopant, so in an interior too the dopants form a sheet. Its carriers can pass to the other side, 1 to 2 nm away, so that reference isn't a bulk crystal's at a set Fermi level. The shift is the rise that the dopant gives to the bands of InAs against those of GaSb, from the electrostatic potential at each side's deep atoms, followed along its slope to the boundary. Only one of the cell's two interfaces is doped. An offset is the edge of InAs less that of GaSb. It wasn't tried in place of Sb, In or As or as an interstitial, where it may lie lower.", "warnings": ["There is no value at a lower density, so how far the results are from a lone dopant's is untested."], "dopant_density_in_1e14_per_cm2": 1.33, "segregation_energy_eV": {"from the interior of GaSb": {"r2SCAN": -0.04, "HSE06": -0.04}}, "band_offset_shift_eV": {"r2SCAN": null, "HSE06": null}, "lowest_site_at_the_interface": {"relaxed_in": "r2SCAN", "place": "the second atomic layer of GaSb", "sort": "in place of Ga", "height_over_the_boundary_A": -2.4, "neighbours": "4 Sb at 2.60 to 2.62 Å", "replaces_atom": 77}, "band_offsets_eV": {"r2SCAN": {"clean": {"valence": -0.4, "conduction": -0.77}}, "HSE06": {"clean": {"valence": -0.42, "conduction": -0.87}}}, "sites": [{"relaxed_in": "r2SCAN", "place": "the interior of GaSb", "sort": "in place of Ga", "height_over_the_boundary_A": -17.7, "neighbours": "4 Sb at 2.61 Å", "replaces_atom": 37, "counts_as_the_interface": false, "energy_eV": {"r2SCAN": 0.04, "HSE06": 0.04}}, {"relaxed_in": "r2SCAN", "place": "the eighth atomic layer of GaSb", "sort": "in place of Ga", "height_over_the_boundary_A": -11.6, "neighbours": "4 Sb at 2.61 Å", "replaces_atom": 53, "counts_as_the_interface": false, "energy_eV": {"r2SCAN": 0.04}}, {"relaxed_in": "r2SCAN", "place": "the fourth atomic layer of GaSb", "sort": "in place of Ga", "height_over_the_boundary_A": -5.5, "neighbours": "4 Sb at 2.61 Å", "replaces_atom": 69, "counts_as_the_interface": true, "energy_eV": {"r2SCAN": 0.03, "HSE06": 0.03}, "band_offset_shift_eV": {"r2SCAN": null, "HSE06": null}}, {"relaxed_in": "r2SCAN", "place": "the second atomic layer of GaSb", "sort": "in place of Ga", "height_over_the_boundary_A": -2.4, "neighbours": "4 Sb at 2.60 to 2.62 Å", "replaces_atom": 77, "counts_as_the_interface": true, "energy_eV": {"r2SCAN": 0.0, "HSE06": 0.0}, "band_offset_shift_eV": {"r2SCAN": null, "HSE06": null}}], "change_in_an_electrons_potential_energy": {"about": "In r²SCAN, with the dopant on that lowest site: the median over the other atoms in slices of 4 Å, against the deep atoms of GaSb.", "height_over_the_boundary_A": [-30, -26, -22, -18, -14, -10, -6, -2, 2, 6, 10, 14, 18, 22, 26, 28], "eV": [-0.04, -0.04, -0.04, -0.02, 0.01, 0.06, 0.16, 0.24, 0.19, 0.15, 0.11, 0.08, 0.05, 0.02, -0.01, -0.03]}, "why_null": ["For r²SCAN's shift, HSE06's shift and a shift in sites: the doped cell has a partly filled band or bent bands, so that the shift depends on where it's read."], "structures": {"about": "Cartesian positions in Å, both relaxed in r²SCAN. The doped one has the lowest site at the interface, and began from PET-MAD's relaxed structure. Atoms count from 1.", "cell": [[8.672, 0.0, 0.0], [0.0, 8.672, 0.0], [0.0, 0.0, 61.5355]], "boundary_z": 32.34, "clean": ["Sb -0.001 2.169 0.822", "Sb -0.002 6.504 0.822", "Sb 4.335 2.169 0.822", "Sb 4.335 6.505 0.823", "Ga -0.002 0.000 2.342", "Ga -0.001 4.337 2.342", "Ga 4.335 0.001 2.343", "Ga 4.334 4.337 2.342", "Sb 2.166 0.001 3.878", "Sb 2.167 4.337 3.879", "Sb 6.503 0.001 3.879", "Sb 6.503 4.337 3.878", "Ga 2.166 2.169 5.411", "Ga 2.167 6.505 5.411", "Ga 6.503 2.169 5.411", "Ga 6.502 6.505 5.411", "Sb -0.001 2.169 6.945", "Sb -0.001 6.505 6.944", "Sb 4.335 2.169 6.944", "Sb 4.335 6.505 6.945", "Ga -0.001 0.001 8.478", "Ga -0.001 4.337 8.478", "Ga 4.335 0.001 8.478", "Ga 4.335 4.337 8.478", "Sb 2.167 0.001 10.011", "Sb 2.167 4.337 10.012", "Sb 6.503 0.001 10.012", "Sb 6.503 4.337 10.011", "Ga 2.167 2.169 11.545", "Ga 2.167 6.505 11.545", "Ga 6.503 2.169 11.545", "Ga 6.503 6.505 11.545", "Sb -0.001 2.169 13.078", "Sb -0.001 6.505 13.078", "Sb 4.335 2.169 13.078", "Sb 4.335 6.505 13.078", "Ga -0.001 0.001 14.612", "Ga -0.001 4.337 14.612", "Ga 4.335 0.001 14.612", "Ga 4.335 4.337 14.612", "Sb 2.167 0.001 16.145", "Sb 2.167 4.337 16.145", "Sb 6.503 0.001 16.145", "Sb 6.503 4.336 16.145", "Ga 2.167 2.169 17.678", "Ga 2.167 6.505 17.678", "Ga 6.503 2.168 17.679", "Ga 6.503 6.504 17.678", "Sb 0.000 2.168 19.212", "Sb -0.001 6.504 19.212", "Sb 4.335 2.168 19.212", "Sb 4.335 6.504 19.212", "Ga 0.000 0.000 20.745", "Ga 0.000 4.336 20.745", "Ga 4.336 0.000 20.745", "Ga 4.336 4.336 20.745", "Sb 2.168 0.000 22.279", "Sb 2.168 4.336 22.279", "Sb 6.504 0.000 22.279", "Sb 6.504 4.336 22.279", "Ga 2.168 2.168 23.812", "Ga 2.168 6.504 23.812", "Ga 6.504 2.168 23.812", "Ga 6.504 6.504 23.812", "Sb 0.000 2.168 25.345", "Sb 0.000 6.504 25.345", "Sb 4.336 2.168 25.345", "Sb 4.336 6.504 25.345", "Ga 0.000 0.000 26.879", "Ga 0.000 4.336 26.879", "Ga 4.336 0.000 26.879", "Ga 4.336 4.336 26.879", "Sb 2.168 0.000 28.411", "Sb 2.168 4.336 28.412", "Sb 6.504 0.000 28.412", "Sb 6.504 4.336 28.412", "Ga 2.168 2.168 29.947", "Ga 2.168 6.504 29.948", "Ga 6.504 2.168 29.948", "Ga 6.504 6.504 29.948", "Sb 0.000 2.168 31.468", "Sb 0.000 6.504 31.467", "Sb 4.336 2.168 31.467", "Sb 4.336 6.504 31.468", "In 0.000 0.000 33.227", "In 0.000 4.336 33.226", "In 4.336 0.000 33.226", "In 4.335 4.336 33.227", "As 2.168 0.000 34.748", "As 2.167 4.336 34.749", "As 6.504 0.000 34.748", "As 6.504 4.336 34.748", "In 2.168 2.168 36.273", "In 2.168 6.504 36.273", "In 6.504 2.168 36.272", "In 6.503 6.504 36.273", "As -0.001 2.168 37.792", "As 0.000 6.504 37.792", "As 4.336 2.167 37.792", "As 4.336 6.504 37.792", "In 0.000 0.000 39.313", "In -0.001 4.336 39.313", "In 4.336 0.000 39.313", "In 4.336 4.335 39.313", "As 2.168 0.000 40.833", "As 2.168 4.335 40.833", "As 6.504 0.000 40.833", "As 6.503 4.336 40.833", "In 2.168 2.168 42.353", "In 2.168 6.503 42.353", "In 6.504 2.168 42.353", "In 6.504 6.504 42.353", "As 0.000 2.167 43.873", "As 0.000 6.503 43.873", "As 4.336 2.168 43.873", "As 4.336 6.504 43.873", "In 0.000 -0.001 45.393", "In 0.000 4.335 45.392", "In 4.336 0.000 45.393", "In 4.336 4.336 45.393", "As 2.168 0.000 46.912", "As 2.168 4.336 46.913", "As 6.504 0.000 46.913", "As 6.504 4.335 46.912", "In 2.168 2.168 48.432", "In 2.168 6.504 48.433", "In 6.504 2.168 48.433", "In 6.504 6.503 48.432", "As 0.000 2.167 49.952", "As -0.001 6.504 49.952", "As 4.336 2.168 49.952", "As 4.336 6.504 49.953", "In 0.000 -0.001 51.473", "In 0.000 4.336 51.472", "In 4.336 0.000 51.472", "In 4.335 4.336 51.473", "As 2.168 0.000 52.992", "As 2.167 4.336 52.993", "As 6.503 0.000 52.992", "As 6.504 4.336 52.992", "In 2.167 2.167 54.512", "In 2.168 6.504 54.512", "In 6.504 2.168 54.512", "In 6.503 6.504 54.512", "As -0.001 2.168 56.033", "As -0.001 6.504 56.033", "As 4.335 2.168 56.033", "As 4.335 6.504 56.033", "In -0.001 -0.001 57.552", "In -0.001 4.336 57.552", "In 4.335 0.000 57.552", "In 4.334 4.336 57.552", "As 2.167 0.000 59.077", "As 2.167 4.336 59.078", "As 6.503 0.000 59.077", "As 6.503 4.336 59.076", "In 2.167 2.168 60.599", "In 2.167 6.504 60.599", "In 6.503 2.168 60.599", "In 6.502 6.503 60.598"], "doped": ["Sb 0.000 2.169 0.856", "Sb 0.000 6.505 0.856", "Sb 4.336 2.169 0.856", "Sb 4.336 6.505 0.856", "Ga 0.000 0.001 2.376", "Ga 0.000 4.337 2.376", "Ga 4.336 0.001 2.376", "Ga 4.336 4.337 2.376", "Sb 2.168 0.001 3.914", "Sb 2.168 4.337 3.914", "Sb 6.504 0.001 3.914", "Sb 6.504 4.337 3.914", "Ga 2.168 2.169 5.446", "Ga 2.168 6.505 5.447", "Ga 6.504 2.169 5.446", "Ga 6.504 6.505 5.447", "Sb 0.000 2.169 6.982", "Sb 0.000 6.505 6.982", "Sb 4.336 2.169 6.982", "Sb 4.336 6.505 6.982", "Ga 0.000 0.002 8.515", "Ga 0.000 4.337 8.515", "Ga 4.336 0.002 8.515", "Ga 4.336 4.337 8.515", "Sb 2.168 0.002 10.050", "Sb 2.168 4.338 10.050", "Sb 6.504 0.002 10.050", "Sb 6.504 4.337 10.050", "Ga 2.169 2.170 11.584", "Ga 2.169 6.506 11.584", "Ga 6.505 2.170 11.584", "Ga 6.505 6.506 11.583", "Sb 0.000 2.170 13.119", "Sb 0.000 6.506 13.118", "Sb 4.337 2.170 13.119", "Sb 4.337 6.506 13.118", "Ga 0.000 0.002 14.653", "Ga 0.000 4.338 14.653", "Ga 4.337 0.002 14.653", "Ga 4.337 4.338 14.653", "Sb 2.169 0.001 16.187", "Sb 2.169 4.339 16.187", "Sb 6.505 0.002 16.189", "Sb 6.505 4.339 16.189", "Ga 2.169 2.170 17.720", "Ga 2.169 6.506 17.724", "Ga 6.505 2.170 17.723", "Ga 6.505 6.506 17.725", "Sb 0.003 2.170 19.255", "Sb 0.001 6.506 19.259", "Sb 4.335 2.171 19.255", "Sb 4.337 6.506 19.259", "Ga 0.004 0.004 20.792", "Ga 0.004 4.337 20.792", "Ga 4.335 0.004 20.792", "Ga 4.335 4.337 20.793", "Sb 2.169 0.004 22.326", "Sb 2.169 4.337 22.327", "Sb 6.505 0.008 22.319", "Sb 6.505 4.333 22.319", "Ga 2.169 2.170 23.868", "Ga 2.169 6.507 23.862", "Ga 6.505 2.170 23.865", "Ga 6.505 6.506 23.843", "Sb 0.000 2.171 25.393", "Sb -0.008 6.507 25.374", "Sb 4.339 2.171 25.393", "Sb 4.347 6.507 25.374", "Ga 0.016 -0.008 26.926", "Ga 0.016 4.350 26.926", "Ga 4.323 -0.009 26.926", "Ga 4.324 4.350 26.926", "Sb 2.170 0.036 28.445", "Sb 2.170 4.305 28.444", "Sb 6.506 0.018 28.441", "Sb 6.506 4.323 28.441", "Zn 2.170 2.171 29.964", "Ga 2.169 6.506 29.920", "Ga 6.506 2.170 30.038", "Ga 6.505 6.507 29.968", "Sb 0.042 2.171 31.454", "Sb 0.013 6.506 31.470", "Sb 4.298 2.172 31.453", "Sb 4.326 6.506 31.471", "In -0.010 0.025 33.234", "In -0.011 4.315 33.235", "In 4.353 0.027 33.234", "In 4.353 4.315 33.236", "As 2.171 0.001 34.748", "As 2.171 4.341 34.748", "As 6.507 -0.006 34.773", "As 6.507 4.349 34.773", "In 2.170 2.171 36.274", "In 2.170 6.507 36.278", "In 6.507 2.171 36.286", "In 6.506 6.507 36.304", "As 0.006 2.171 37.806", "As 0.009 6.507 37.813", "As 4.335 2.171 37.806", "As 4.332 6.507 37.813", "In 0.005 0.005 39.328", "In 0.005 4.337 39.328", "In 4.336 0.005 39.328", "In 4.336 4.337 39.328", "As 2.170 0.005 40.855", "As 2.171 4.338 40.855", "As 6.507 0.004 40.849", "As 6.507 4.338 40.850", "In 2.170 2.171 42.374", "In 2.170 6.507 42.371", "In 6.506 2.171 42.369", "In 6.506 6.507 42.367", "As 0.000 2.171 43.895", "As 0.001 6.507 43.893", "As 4.339 2.171 43.895", "As 4.339 6.507 43.894", "In 0.000 0.002 45.412", "In 0.000 4.340 45.412", "In 4.338 0.003 45.412", "In 4.337 4.339 45.412", "As 2.169 0.002 46.935", "As 2.169 4.339 46.935", "As 6.505 0.002 46.937", "As 6.505 4.339 46.936", "In 2.168 2.171 48.454", "In 2.168 6.507 48.454", "In 6.504 2.171 48.455", "In 6.504 6.507 48.455", "As 0.000 2.170 49.978", "As 0.001 6.506 49.978", "As 4.336 2.170 49.978", "As 4.336 6.506 49.978", "In 0.000 0.002 51.497", "In 0.000 4.338 51.497", "In 4.335 0.002 51.497", "In 4.336 4.338 51.497", "As 2.168 0.002 53.020", "As 2.168 4.338 53.020", "As 6.504 0.002 53.020", "As 6.503 4.338 53.020", "In 2.167 2.170 54.539", "In 2.168 6.506 54.539", "In 6.504 2.170 54.539", "In 6.503 6.506 54.538", "As -0.001 2.170 56.063", "As -0.001 6.506 56.063", "As 4.336 2.170 56.063", "As 4.336 6.506 56.063", "In -0.001 0.002 57.581", "In -0.001 4.338 57.581", "In 4.336 0.002 57.581", "In 4.335 4.338 57.581", "As 2.168 0.001 59.109", "As 2.167 4.337 59.109", "As 6.504 0.001 59.109", "As 6.503 4.337 59.109", "In 2.168 2.169 60.630", "In 2.168 6.505 60.630", "In 6.504 2.169 60.630", "In 6.504 6.505 60.630"]}, "run_times": ["r²SCAN relaxation in our DFT code, 13 runs (160 atoms): 358 to 916 s each on 16 vCPUs (AMD EPYC).", "search of the dopant's sites with the learned potential PET-MAD (160 atoms): 125 s on 16 vCPUs (AMD EPYC).", "r²SCAN single point in our DFT code, 4 runs (160 atoms): 239 to 285 s each on 32 vCPUs (AMD EPYC).", "r²SCAN single point in our DFT code, 5 runs (160 atoms): 413 to 1,097 s each on 60 vCPUs (AMD EPYC, Intel Xeon).", "HSE06 single point in our DFT code, 8 runs (160 atoms): 144 to 508 s each on 60 vCPUs (AMD EPYC, Intel Xeon).", "r²SCAN single point in our DFT code, 8 runs (160 atoms): 92 to 125 s each on 16 vCPUs (AMD EPYC).", "r²SCAN band edges of a bulk crystal in our DFT code, 4 runs (2 atoms): 5 to 9 s each on 16 vCPUs (AMD EPYC).", "HSE06 band edges of a bulk crystal in our DFT code, 2 runs (2 atoms): 11 to 12 s each on 16 vCPUs (AMD EPYC)."]}